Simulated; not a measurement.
{"title": "Dissociative adsorption, on bare Cu(110): MoCl₅ dissociates at its bond to Cl", "sort": "dissociative adsorption", "process": "Steps of this sort occur in chemical vapour and atomic layer deposition. These molecules and this surface are one of many combinations that were calculated for comparison, and need not be a working process.", "equation": "MoCl₅ → MoCl₄* + Cl*", "notation": "A star marks what is bound to the surface.", "surface": "bare Cu(110)", "molecules": ["MoCl₅, molybdenum pentachloride"], "series": [{"series": "on several surfaces: MoCl₅ dissociates at its bond to Cl", "what_changes": "the surface", "here": "bare Cu(110)"}, {"series": "on bare Cu(110): MCl₅ dissociates at its bond to Cl", "what_changes": "the central atom M", "here": "Mo"}, {"series": "on bare Cu(110): a precursor of Mo dissociates at its bond to Cl", "what_changes": "the rest of the precursor", "here": "MoCl₅"}], "method": {"slab": "The slab was cut from the bulk crystal, with 6 atomic layers. The lowest 2 are held at the bulk's places. The cell has r²SCAN+rVV10's own lattice constants. For this record DFT relaxed all but the 24 held atoms of the slab's 72 (Cu₇₂), in a periodic cell of 10.07 by 10.68 Å at 90° (1.08 nm²) that is 25 Å high.", "dft": "Plane-wave PAW DFT in our DFT code, with a cutoff of 510 eV (around which the plane waves fade out), a 4×4 mesh of k-points shifted from Γ by 0.5 and 0.5 of a step, Gaussian smearing of 0.2 eV and a dipole correction. Each gas is one molecule in a box, at the same cutoff. Structures were converged on r²SCAN+rVV10's own forces, to 0.03 eV/Å unless a doubt says otherwise, by our optimiser, in which a learned potential only chooses the next point. Each energy is then a single point with a search for lower electronic states, magnetic ones included. The values in rev-vdW-DF2 and RPBE are such single points on r²SCAN+rVV10's structures, and not those methods' own minima or saddles. RPBE has no dispersion term, so can put a state that dispersion binds, as it does a large adsorbed molecule, far too high.", "search": "Paths were searched with the potential PET-MAD (PET-MAD-S 1.6, learned from r²SCAN without spin), with D3(BJ) added. From 18 choices of reacting atoms it relaxed 224 poses with the bonds half made, tried to climb from 33 of them to saddles, and drove the bonds from 20 other starts, and found 21 paths, repeats included. The choices were of these sorts: over one Cu atom; with the molecule's Mo brought to a Cu atom bonded to seven Cu, and its Cl to a Cu atom bonded to seven Cu; with the molecule's Mo brought to a Cu atom bonded to seven Cu, and its Cl to a Cu atom bonded to eleven Cu; with the molecule's Mo brought to a Cu atom bonded to eleven Cu, and its Cl to a Cu atom bonded to seven Cu; with the molecule's Mo brought to a Cu atom bonded to eleven Cu, and its Cl to a Cu atom bonded to eleven Cu; with only the ligand brought to a Cu atom bonded to seven Cu. A second learned potential made 185 further searches for saddles and relaxed 200 poses of the adsorbed gas. 2 of the lowest paths were then tried in DFT. The record gives one that runs downhill from the gas if there is one, and otherwise the lowest, preferring those without side reactions. Each saddle has a negative curvature in DFT, and was followed down on both sides. A lower path, or another reaction altogether, may exist. Any barrier between the gas and the path's start wasn't searched for in DFT.", "zero_point_terms": "They are harmonic, from the vibrations of 7 atoms at and around the reacting bonds, with all the others held. Each is for r²SCAN+rVV10's own states, and needn't suit a method whose value is between others.", "warnings": "The optimiser's points go through the program's interface for dynamics, which can warn of a trajectory's energy whenever the search jumps to an unrelated structure. A real change of electronic state at a given structure shows against its single point, and is then listed as a doubt."}, "known_errors": ["This sort of step missed our check against measurements. Against 10 barriers from the gas to the dissociation of H₂, CH₄ and NH₃ on elemental metals, derived from experiments, r²SCAN+rVV10 was off by 0.34 eV on average (55% of their mean size), and too low in 9. Of 24 differences over 0.3 eV between those cases, r²SCAN+rVV10 had the right sign in 24, and was off by 0.26 eV (35%) on average. Most of the references are for a rigid face, where ours relaxes. That of H₂ on Ru is on the way in from the gas, where ours is a later saddle. No precursor was checked.", "In 97 random steps of this kind, searched with one potential, a second search with twice the tries found a path more than 0.1 eV lower, or one with no barrier, in 16, where barriers averaged 0.9 eV. Three slower ones hadn't ended, and neither search can find a mechanism that wasn't among its routes.", "On our structures, mostly of non-metals, VASP's single points repeated 133 of r²SCAN+rVV10's barriers to 0.008 eV on average (1% of their mean size), and 159 reaction energies to 0.012 eV (1%). A finer k-mesh moved such values by under 0.01 eV on average (under 1%), and by 0.17 eV at most.", "Energies are electronic ones, extrapolated to no smearing, with no zero-point, thermal or entropy terms and no spin–orbit coupling. They hold for this slab and coverage, and the slab's size wasn't varied for this case."], "reacting_bonds": {"site_and_mechanism": "over one Cu atom", "bonds_to_break": ["Mo73–Cl74"], "pairs_that_the_search_drew_together": ["Mo73–Cu67", "Cl74–Cu67"]}, "outcome": "One saddle was found on the path.", "values": [{"quantity": "barrier", "definition": "The energy of the saddle less that of the path's start.", "eV": {"r²SCAN+rVV10": 0.3, "rev-vdW-DF2": 0.21, "RPBE": 0.29}, "agreement": "The slab's 2 methods with dispersion span 0.09 eV, or 30% of r²SCAN+rVV10's value.", "zero_point_term_to_add_eV": {"r²SCAN+rVV10": -0.02}}, {"quantity": "saddle's energy from the gas", "definition": "The energy of the saddle less that of the reactants apart. It's negative where the saddle lies below the gas's level.", "eV": {"r²SCAN+rVV10": -4.92, "rev-vdW-DF2": -3.62, "RPBE": -1.88}, "agreement": "The slab's 2 methods with dispersion agree on the sign, and span 1.30 eV, or 26% of r²SCAN+rVV10's value. RPBE, without dispersion, has the same sign as r²SCAN+rVV10.", "zero_point_term_to_add_eV": {"r²SCAN+rVV10": 0.0}}, {"quantity": "reverse barrier", "definition": "The energy of the saddle less that of the path's end.", "eV": {"r²SCAN+rVV10": 0.81, "rev-vdW-DF2": 0.6, "RPBE": 0.45}, "agreement": "The slab's 2 methods with dispersion span 0.21 eV, or 26% of r²SCAN+rVV10's value.", "zero_point_term_to_add_eV": {"r²SCAN+rVV10": 0.0}}, {"quantity": "adsorption energy", "definition": "The energy of the path's start less that of the reactants apart. It's negative where the gas binds, before it reacts. Only places near the reacting sites were searched.", "eV": {"r²SCAN+rVV10": -5.22, "rev-vdW-DF2": -3.83, "RPBE": -2.18}, "agreement": "The slab's 2 methods with dispersion agree on the sign, and span 1.39 eV, or 27% of r²SCAN+rVV10's value. RPBE, without dispersion, has the same sign as r²SCAN+rVV10.", "zero_point_term_to_add_eV": {"r²SCAN+rVV10": 0.02}}, {"quantity": "reaction energy", "definition": "The energy of the path's end less that of the reactants apart. It's negative where the step releases energy. The product is the minimum in which this path ends, and may not be the lowest.", "eV": {"r²SCAN+rVV10": -5.73, "rev-vdW-DF2": -4.22, "RPBE": -2.33}, "agreement": "The slab's 2 methods with dispersion agree on the sign, and span 1.51 eV, or 26% of r²SCAN+rVV10's value. RPBE, without dispersion, has the same sign as r²SCAN+rVV10.", "zero_point_term_to_add_eV": {"r²SCAN+rVV10": 0.0}}, {"quantity": "reaction energy to the lowest product found", "definition": "The same equation's energy, to the lowest product of a separate search over sites and conformers, which a learned potential proposed and DFT relaxed. No path to that product was calculated. This case's series take this value. Its route or site, before it relaxed: with the molecule's Mo brought to a Cu atom bonded to seven Cu, and its Cl to a Cu atom bonded to seven Cu. In it Cu69 is bonded to Cl74, Cu57, Cu55, Cu46, Cu66, Cu60, Cu58 and Cu72; Cl74 is bonded to Cu72 and Cu69.", "eV": {"r²SCAN+rVV10": -5.97, "rev-vdW-DF2": -4.46, "RPBE": -2.6}, "agreement": "The slab's 2 methods with dispersion agree on the sign, and span 1.51 eV, or 25% of r²SCAN+rVV10's value. RPBE, without dispersion, has the same sign as r²SCAN+rVV10."}], "rate_constants": {"about": "log₁₀ of rates in s⁻¹ over one saddle at one site, by harmonic transition-state theory. Each takes its method's energies, and r²SCAN+rVV10's quantum vibrations of the atoms that the zero-point terms cover, with those under 50 cm⁻¹ raised to that. The spread is that of the methods with dispersion. It isn't the whole error, since tunnelling, other paths, anharmonic motion and the other atoms' entropy are left out. None is given where a barrier is too low for the theory, or from a molecule that the method binds by under 3kT. They haven't been checked against measurements, and aren't rates of growth or etching.", "tables": [{"of": "From the path's start over the saddle. The molecule can desorb instead, so this doesn't rank gases by how readily they react.", "rates": [{"celsius": 100, "log10_per_second": {"r²SCAN+rVV10": 9.0, "rev-vdW-DF2": 10.2, "RPBE": 9.0}, "spread_in_decades": 1.2}, {"celsius": 200, "log10_per_second": {"r²SCAN+rVV10": 9.9, "rev-vdW-DF2": 10.8, "RPBE": 9.9}, "spread_in_decades": 0.9}, {"celsius": 300, "log10_per_second": {"r²SCAN+rVV10": 10.4, "rev-vdW-DF2": 11.2, "RPBE": 10.4}, "spread_in_decades": 0.8}, {"celsius": 400, "log10_per_second": {"r²SCAN+rVV10": 10.8, "rev-vdW-DF2": 11.4, "RPBE": 10.8}, "spread_in_decades": 0.6}]}, {"of": "Backwards from the path's end over the saddle.", "rates": [{"celsius": 100, "log10_per_second": {"r²SCAN+rVV10": 1.7, "rev-vdW-DF2": 4.5, "RPBE": 6.5}, "spread_in_decades": 2.8}, {"celsius": 200, "log10_per_second": {"r²SCAN+rVV10": 4.0, "rev-vdW-DF2": 6.2, "RPBE": 7.8}, "spread_in_decades": 2.2}, {"celsius": 300, "log10_per_second": {"r²SCAN+rVV10": 5.5, "rev-vdW-DF2": 7.3, "RPBE": 8.6}, "spread_in_decades": 1.8}, {"celsius": 400, "log10_per_second": {"r²SCAN+rVV10": 6.5, "rev-vdW-DF2": 8.1, "RPBE": 9.2}, "spread_in_decades": 1.6}]}]}, "notes": ["Where two minima follow each other on the path, the saddle between them wasn't located. They can differ in conformation or in bonding.", "In the potential, 1 of the 21 paths that were found reached the product with no saddle."], "states": {"about": "All of these are r²SCAN+rVV10's, unless a key names another method. An atom's number is its place in the cell, and a bonded neighbour is any atom within about 1.3 times the sum of the covalent radii, which at a saddle can be a mere contact. Energies count from the surface before the step, with any arriving gas far away. An imaginary wavenumber is from DFT's curvature along a direction that the optimiser's model gave, so its size is a lower limit. Atoms' moments are Hirshfeld's. Where a molecule has no bound empty level, its LUMO is a state of its box. A d band's centre is taken from 10 eV below the Fermi level to 5 eV above. The dipole is the whole cell's, and is positive where its positive end is on top.", "in_order": [{"state": "the surface before the step", "is": "a minimum", "bonded_neighbours_Å": {"Cu67": "Cu47 2.45, Cu59 2.46, Cu58 2.46, Cu56 2.46, Cu55 2.46, Cu70 2.52, Cu64 2.52"}, "bader_charges_e": {"Cu67": 0.0}, "work_function_eV": 4.54, "d_band_centres_from_the_fermi_level_eV": {"Cu67": -2.46}, "dipole_e_Å": -0.02}, {"state": "the arriving gas", "is": "a molecule of MoCl₅", "lengths_Å": {"Mo73–Cl74": 2.24}, "bonded_neighbours_Å": {"Mo73": "Cl78 2.22, Cl77 2.23, Cl74 2.24, Cl76 2.31, Cl75 2.31", "Cl74": "Mo73 2.24"}, "bader_charges_e": {"Mo73": 2.08, "Cl74": -0.39}, "moments_muB": {"molecule": 1.0, "Mo73": 0.79}, "homo_lumo_gap_eV": {"r²SCAN+rVV10": 0.49}}, {"state": "the path's start", "is": "a minimum", "energy_eV": -5.22, "lengths_Å": {"Mo73–Cl74": 2.55, "Mo73–Cu67": 2.84, "Cl74–Cu67": 2.28}, "bonded_neighbours_Å": {"Cu67": "Cl74 2.28, Cu47 2.43, Cu58 2.46, Cu55 2.46, Cu59 2.47, Cu56 2.51, Cu64 2.51, Cu70 2.53, Mo73 2.84", "Mo73": "Cl78 2.31, Cl76 2.45, Cl77 2.45, Cl75 2.55, Cl74 2.55, Cu67 2.84, Cu68 2.85", "Cl74": "Cu67 2.28, Cu64 2.37, Mo73 2.55"}, "bader_charges_e": {"Cu67": 0.12, "Mo73": 1.52, "Cl74": -0.55, "sum over the atoms from the gas": -1.19}, "moments_muB": {"cell": 2.82, "Cu67": 0.04, "Mo73": 2.24, "Cl74": 0.05}, "work_function_eV": 5.69, "dipole_e_Å": -0.79, "other_bonds_since_the_reactants": "Cu64–Cl74, Cu65–Cl75, Cu68–Mo73, Cu68–Cl75, Cu70–Cl76 and Cu71–Cl77 formed"}, {"state": "intermediate 1", "is": "a minimum", "energy_eV": -5.22, "lengths_Å": {"Mo73–Cl74": 2.45, "Mo73–Cu67": 3.2, "Cl74–Cu67": 2.21}, "other_bonds_since_the_reactants": "Cu61–Cl76, Cu62–Cl77, Cu68–Cl75, Cu70–Mo73, Cu70–Cl76, Cu71–Mo73 and Cu71–Cl77 formed"}, {"state": "the saddle", "is": "a saddle", "energy_eV": -4.92, "lengths_Å": {"Mo73–Cl74": 4.21, "Mo73–Cu67": 3.02, "Cl74–Cu67": 2.32}, "imaginary_wavenumber_per_cm": 28, "bonded_neighbours_Å": {"Cu67": "Cl74 2.32, Cu59 2.47, Cu70 2.49, Cu58 2.55, Cu56 2.58, Cu47 2.59, Cu64 2.59, Cu55 2.59, Mo73 3.02", "Mo73": "Cl78 2.28, Cl75 2.44, Cl77 2.46, Cl76 2.53, Cu70 2.66, Cu71 2.80, Cu59 2.93, Cu67 3.02", "Cl74": "Cu64 2.20, Cu67 2.32"}, "bader_charges_e": {"Cu67": 0.21, "Mo73": 1.34, "Cl74": -0.55, "sum over the atoms from the gas": -1.38}, "moments_muB": {"cell": 2.54, "Cu67": 0.02, "Mo73": 2.12, "Cl74": 0.01}, "work_function_eV": 5.33, "dipole_e_Å": -0.56, "other_bonds_since_the_reactants": "Cu59–Mo73, Cu61–Cl76, Cu62–Cl77, Cu64–Cl74, Cu68–Cl75, Cu70–Mo73, Cu70–Cl76, Cu71–Mo73 and 1 more formed"}, {"state": "the path's end", "is": "a minimum", "energy_eV": -5.73, "lengths_Å": {"Mo73–Cl74": 5.96, "Mo73–Cu67": 2.98, "Cl74–Cu67": 3.87}, "bonded_neighbours_Å": {"Cu67": "Cl78 2.24, Cu47 2.47, Cu59 2.49, Cu55 2.49, Cu56 2.50, Cu58 2.51, Cu70 2.53, Cu64 2.55, Mo73 2.98", "Mo73": "Cl78 2.43, Cl75 2.43, Cl77 2.50, Cl76 2.51, Cu70 2.71, Cu71 2.72, Cu59 2.80, Cu67 2.98, Cu68 2.98", "Cl74": "Cu66 2.30, Cu64 2.37"}, "bader_charges_e": {"Cu67": 0.18, "Mo73": 1.24, "Cl74": -0.56, "sum over the atoms from the gas": -1.6}, "moments_muB": {"cell": 2.89, "Cu67": 0.02, "Mo73": 2.42, "Cl74": 0.0}, "work_function_eV": 5.01, "dipole_e_Å": -0.39, "other_bonds_since_the_reactants": "Cu59–Mo73, Cu61–Cl76, Cu62–Cl77, Cu64–Cl74, Cu66–Cl74, Cu67–Cl78, Cu68–Mo73, Cu68–Cl75 and 4 more formed"}]}, "structures": {"about": "Positions in Å of the reacting groups and the atoms that hold them, with the vacuum along +z. The slab is periodic in its plane, so two bonded atoms may be printed a cell apart. The minima and saddles are r²SCAN+rVV10's.", "the path's start": "Cu47 2.52 -0.01 9.77; Cu55 1.25 -1.80 11.02; Cu56 1.26 1.78 11.01; Cu58 3.78 -1.79 11.02; Cu59 3.76 1.78 11.10; Cu61 7.56 0.01 12.20; Cu62 7.56 3.56 12.20; Cu64 0.00 0.00 12.28; Cu65 0.00 3.57 12.28; Cu66 0.00 -3.56 12.19; Cu67 2.51 -0.04 12.20; Cu68 2.51 3.60 12.20; Cu70 5.04 0.00 12.26; Cu71 5.04 3.56 12.26; Mo73 3.28 1.78 14.24; Cl74 1.41 0.04 14.19; Cl75 1.41 3.51 14.19; Cl76 5.01 0.07 14.47; Cl77 5.01 3.49 14.47; Cl78 3.01 1.77 16.54", "the saddle": "Cu47 2.52 0.02 9.82; Cu55 1.26 -1.78 11.01; Cu56 1.27 1.77 11.05; Cu58 3.76 -1.79 11.03; Cu59 3.79 1.74 11.21; Cu61 7.54 -0.01 12.23; Cu62 7.56 3.57 12.26; Cu64 -0.04 0.01 12.23; Cu65 0.00 3.55 12.19; Cu66 0.00 -3.56 12.19; Cu67 2.55 -0.02 12.41; Cu68 2.52 3.58 12.29; Cu70 5.03 -0.10 12.24; Cu71 5.06 3.65 12.17; Mo73 4.38 1.71 14.08; Cl74 1.03 -0.82 13.97; Cl75 2.59 3.31 14.50; Cl76 6.35 0.11 14.18; Cl77 6.08 3.48 14.21; Cl78 3.55 0.44 15.77", "the path's end": "Cu47 2.53 0.03 9.80; Cu55 1.28 -1.78 10.98; Cu56 1.24 1.75 11.09; Cu58 3.77 -1.80 10.98; Cu59 3.80 1.79 11.16; Cu61 7.52 -0.02 12.26; Cu62 7.56 3.57 12.28; Cu64 -0.02 -0.10 12.29; Cu65 -0.01 3.56 12.21; Cu66 0.00 -3.49 12.27; Cu67 2.53 -0.04 12.27; Cu68 2.50 3.59 12.29; Cu70 5.06 -0.10 12.16; Cu71 5.06 3.66 12.17; Mo73 4.20 1.77 13.93; Cl74 -0.52 -1.86 13.80; Cl75 2.54 3.44 14.53; Cl76 6.05 0.09 14.22; Cl77 6.04 3.45 14.23; Cl78 2.57 0.08 14.51"}, "run_times": ["search for the step's paths with the learned potential PET-MAD and D3(BJ) (78 atoms): 1,853 s on 16 vCPUs (AMD EPYC).", "first guesses at the step's saddles with the learned potential PET-MAD and D3(BJ) (78 atoms): 276 s on 16 vCPUs (Intel Xeon).", "searches for saddles and their ends with a learned potential, and not DFT, 3 runs (78 atoms): 27 to 210 s each on one shared H100.", "turning groups about their bonds, with no energies: 2 s on 4 vCPUs (AMD EPYC).", "relaxations with a learned potential, and not DFT, 2 runs (78 atoms): 25 to 29 s each on one shared H100.", "checks of the proposed structures with the learned potential PET-MAD and D3(BJ), 2 runs (78 atoms): 23 to 133 s each on 8 vCPUs (AMD EPYC).", "r²SCAN+rVV10 relaxation in our DFT code, with the learned potential PET-MAD choosing the steps (72 atoms): 149 s on 16 vCPUs (AMD EPYC).", "r²SCAN+rVV10 single point in our DFT code, with a search for lower electronic states (72 atoms): 811 s on 16 vCPUs (AMD EPYC).", "r²SCAN+rVV10 relaxation of a molecule in our DFT code, with the learned potential PET-MAD choosing the steps (6 atoms): 71 s on 8 vCPUs (AMD EPYC).", "r²SCAN+rVV10 single point of a molecule in our DFT code, with a search for lower electronic states (6 atoms): 48 s on 8 vCPUs (AMD EPYC).", "r²SCAN+rVV10 search for saddles and their ends in our DFT code, with the learned potential PET-MAD choosing the steps (78 atoms): 28,095 s on 32 vCPUs (AMD EPYC).", "r²SCAN+rVV10 single point in our DFT code, with a search for lower electronic states, 12 runs (78 atoms): 351 to 1,092 s each on 32 vCPUs (AMD EPYC, AMD EPYC 9755, Intel Xeon).", "r²SCAN+rVV10 relaxation in our DFT code, with the learned potential PET-MAD choosing the steps, 8 runs (78 atoms): 402 to 3,610 s each on 32 vCPUs (AMD EPYC, Intel Xeon).", "search for the lowest product with the learned potential PET-MAD and D3(BJ) (78 atoms): 414 s on 16 vCPUs (AMD EPYC).", "rev-vdW-DF2 single point in our DFT code, with a search for lower electronic states (78 atoms): 437 s on 32 vCPUs (AMD EPYC 9755).", "RPBE single point in our DFT code, with a search for lower electronic states (78 atoms): 253 s on 32 vCPUs (AMD EPYC).", "rev-vdW-DF2 single point of a molecule in our DFT code, with a search for lower electronic states (6 atoms): 30 s on 8 vCPUs (AMD EPYC).", "RPBE single point of a molecule in our DFT code, with a search for lower electronic states (6 atoms): 20 s on 8 vCPUs (AMD EPYC).", "rev-vdW-DF2 single point in our DFT code, with a search for lower electronic states (72 atoms): 458 s on 16 vCPUs (Intel Xeon).", "RPBE single point in our DFT code, with a search for lower electronic states (72 atoms): 594 s on 16 vCPUs (Intel Xeon).", "rev-vdW-DF2 single points on 3 structures in our DFT code, with a search for lower electronic states (78 atoms): 1,595 s on 32 vCPUs (AMD EPYC 9755).", "RPBE single points on 3 structures in our DFT code, with a search for lower electronic states (78 atoms): 2,267 s on 32 vCPUs (Intel Xeon).", "r²SCAN+rVV10 force constants by finite differences in our DFT code, 3 runs (78 atoms): 2,719 to 4,737 s each on 32 vCPUs (AMD EPYC, AMD EPYC 9755, Intel Xeon).", "r²SCAN+rVV10 force constants by finite differences in our DFT code (6 atoms): 450 s on 8 vCPUs (Intel Xeon).", "r²SCAN+rVV10 force constants by finite differences in our DFT code (72 atoms): 278 s on 16 vCPUs (AMD EPYC)."]}